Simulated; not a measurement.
{"formula": "CH3N5OZn", "space_group": "Pbcm", "property": "surface energy and band edges", "of": {"face": "(0 1 0)", "termination": "H, with 2 N at 1.03 Å, H at 1.54 Å, C at 1.64 Å, N at 2.03 Å and N at 2.97 Å beneath it as cut"}, "method": {"name": "r²SCAN+rVV10 on a slab", "program": "dft"}, "notes": ["The cut isn't flat, but goes round some atoms.", "The slab is bare and stoichiometric. A learned potential (PET-OMat) chose its cut and starting positions, from which r²SCAN+rVV10 relaxed it, with its middle held.", "The remaining notes are on the crystal's structure and ground state.", "The gap in r²SCAN+rVV10 is typically 20 to 30% too narrow, by our tests."], "caution": "Some of these results are doubtful; see the notes after them.", "structure": {"cell": {"a": 6.252, "b": 10.347, "c": 6.512}, "sites": [["Zn", "4d", 0.25, 0.2135, 0.25], ["C", "4d", 0.0489, 0.4753, 0.25], ["O", "4c", 0.4008, 0.25, 0], ["N", "4d", 0.0192, 0.3467, 0.25], ["N", "4d", 0.1441, 0.0333, 0.25], ["N", "4d", 0.1959, 0.828, 0.25], ["N", "4d", 0.2372, 0.5357, 0.25], ["N", "4d", 0.2912, 0.9378, 0.25], ["H", "4c", 0.5545, 0.25, 0], ["H", "4d", 0.2415, 0.6337, 0.25], ["H", "4d", 0.3769, 0.4854, 0.25]], "relaxed_in": "r²SCAN+rVV10", "starting_structure": "a measured one from the Crystallography Open Database", "slab": {"atoms": 88, "thickness_A": 20.7, "surface_cell": {"a": 6.25, "b": 6.51, "gamma": 90.0}}}, "values": {"surface_energy_J_per_m2": null, "ionisation_energy_eV": null, "electron_affinity_eV": null}, "ground_state": {"method": "r²SCAN+rVV10", "program": "dft", "energy_above_hull_meV_per_atom": 152, "magnetic_order": "none"}, "notes_on_the_results": {"notes": ["More than 3.5 Å below the face, neighbouring atoms move 0.5 Å against each other as the slab relaxes, so it may no longer be a piece of this crystal. So its figures are unreliable, and none is given as a value.", "The cut breaks 4.9 Zn–N (1.98 Å) bonds per nm², besides 4.9 H···N (2.03 Å) hydrogen bonds, for the two new faces together."], "on_the_method": {"known_error": "None applies, since it gives no value."}}, "run_times": {"this_property": ["The learned potential PET-OMat, first guess at the structure, which DFT may not use (44 atoms): 12 s on 4 vCPUs (Intel Xeon).", "The learned potential PET-OMat, screening and relaxations of candidate slabs, 5 runs: from 19 s (at most 128 atoms) to 28 min (at most 200 atoms, 8 faces) on 16 vCPUs (Intel Xeon), summing to 54 min.", "r²SCAN+rVV10 relaxation in a fixed cell, 5 runs (cell with vacuum): from 17 s (88 atoms, 6 k-points, 6 steps) to 2.4 min (220 atoms, 4 k-points, 10 steps) on 16 vCPUs, summing to 5.5 min.", "r²SCAN+rVV10 single point, 9 runs: from 5 s (44 atoms, 48 k-points) to 43 s (132 atoms, 6 k-points, cell with vacuum) on 16 vCPUs, summing to 2.8 min.", "r²SCAN+rVV10 single point with band energies, 2 runs (bands at 14 k-points, cell with vacuum): 43 s (132 atoms, 8 k-points) and 1.7 min (220 atoms, 6 k-points) on 16 vCPUs (AMD EPYC).", "r²SCAN+rVV10 single point with band energies, 2 runs (44 atoms, 18 k-points, bands at 1 k-point): 17 to 18 s each on 4 vCPUs (Intel Xeon).", "HSE06 single point with band energies (44 atoms, 18 k-points, bands at 1 k-point): 21 s on 16 vCPUs (AMD EPYC).", "HSE06 single point (88 atoms, 4 k-points, cell with vacuum): 53 s on 16 vCPUs (AMD EPYC).", "Together these used 18 vCPU-hours.", "These runs were for 3 cuts of its faces together."]}}